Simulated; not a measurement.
{"formula": "LuNi4B", "space_group": "P6/mmm", "property": "Bader charges", "method": {"name": "r²SCAN, with Bader's analysis of the density", "program": "our DFT code", "known_error": "In our tests on over 100 crystals, our DFT code's and VASP's mean charges of an element differed by 0.01 e in the median, and by about 0.3 e at most, in perchlorates, where our DFT code's match a calculation with all the electrons."}, "notes": ["Sites are numbered by element in the order of the structure's list, and are given only where an element's atoms differ by 0.05 e or more.", "A Bader charge is not an oxidation state: in a salt it's usually smaller, and in an alloy it also counts how the atoms share the space.", "Our own script averages the atoms' charges, and gives any maximum of the density on a bond between two like atoms of a non-metal or metalloid to those atoms.", "Electrons between the atoms, as in an electride, count as an atom's unless the density has a maximum there."], "values": {"mean_charges_e": {"Lu": 1.67, "Ni": -0.34, "B": -0.32}, "charges_of_unlike_sites_e": {"Ni1": -0.39, "Ni2": -0.32}, "mean_basin_volumes_Å3": {"Lu": 13.5, "Ni": 12.4, "B": 7.6}}, "structure": {"cell": {"a": 4.883, "c": 6.868}, "sites": [["Lu", "1a", 0, 0, 0], ["Lu", "1b", 0, 0, 0.5], ["Ni", "2c", "1/3", "2/3", 0], ["Ni", "6i", 0.5, 0, 0.2906], ["B", "2d", "1/3", "2/3", 0.5]], "relaxed_in": "r²SCAN", "starting_structure": "a calculated one from the Materials Project"}, "ground_state": {"method": "r²SCAN", "program": "our DFT code", "energy_above_hull_meV_per_atom": 0, "magnetic_order": "none"}, "run_times": {"this_property": ["Our DFT code, r²SCAN single point with Bader charges (12 atoms, 700 k-points): 47 s on 4 vCPUs (AMD EPYC)."]}}